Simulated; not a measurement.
{"formula": "CsBaTa6Cl18", "space_group": "P-31c", "property": "electric field gradients and quadrupole couplings", "method": {"name": "r²SCAN+rVV10", "program": "dft", "known_error": "In our tests on 74 crystals, none a known magnet or with a U, 83 quadrupole couplings lay typically 10% from the measured ones, but small ones can be far off, and in four salts with nearly degenerate d orbitals Fe's Mössbauer splittings were mostly 1.6 to 3 times too large."}, "notes": ["The gradients are for atoms at rest. Vzz is the tensor's principal value of largest size. A coupling is the size of eQVzz/h, for the isotope's tabulated quadrupole moment Q (Stone, IAEA, INDC(NDS)-0833, 2021). A site's number counts its element's sites in the structure's order.", "Spin–orbit coupling is left out, which can move the gradients at and beside Ta. In our tests it moved some heavy elements' by next to nothing, and Bi's in Bi₂Se₃ by over half.", "The gradients are those of the magnetic state, whose order, uneven filling of the orbitals or slight distortion can give a site a gradient or an asymmetry that the structure's symmetry forbids. Where it makes a site's atoms differ, the largest is given. An NQR line leaves out the hyperfine field of that order, which would split it.", "The remaining notes are on the crystal's structure and ground state.", "Without a U, r²SCAN+rVV10 can turn an insulating oxide or halide with moments into a metal.", "r²SCAN+rVV10 can give a metal moments that are too large, or that the real one lacks, and can choose the wrong order."], "caution": "Some of these results are doubtful; see the notes after them.", "structure": {"cell": {"a": 9.348, "c": 17.317}, "sites": [["Cs", "2c", "1/3", "2/3", 0.25], ["Ba", "2d", "2/3", "1/3", 0.25], ["Ta", "12i", 0.0171, 0.1881, 0.5686], ["Cl", "12i", 0.0195, 0.2199, 0.3383], ["Cl", "12i", 0.0345, 0.4226, 0.6534], ["Cl", "12i", 0.1796, 0.4204, 0.9999]], "relaxed_in": "r²SCAN+rVV10", "starting_structure": "a calculated one from the Materials Cloud three-dimensional crystals database, as copied in the data set Massive Atomic Diversity"}, "values": {"sites": {"Cs": {"Vzz_1e21_V_per_m2": 3.55, "asymmetry": 0.0, "isotope": "133Cs", "quadrupole_coupling_size_MHz": 0.295, "highest_NQR_line_MHz": 0.063}, "Ba": {"Vzz_1e21_V_per_m2": 1.22, "asymmetry": 0.0, "isotope": "137Ba", "quadrupole_coupling_size_MHz": 6.98, "highest_NQR_line_MHz": 3.49}, "Ta": {"Vzz_1e21_V_per_m2": -23.6, "asymmetry": 0.04, "isotope": "181Ta", "quadrupole_coupling_size_MHz": 1812, "highest_NQR_line_MHz": 388}, "Cl1": {"Vzz_1e21_V_per_m2": -8.22, "asymmetry": 0.68, "Vzz_axis": "at 89° to its shortest bond (to Ta)", "isotope": "35Cl", "quadrupole_coupling_size_MHz": 16.2, "highest_NQR_line_MHz": 8.71}, "Cl2": {"Vzz_1e21_V_per_m2": 10.4, "asymmetry": 0.26, "Vzz_axis": "towards a neighbouring Ta", "isotope": "35Cl", "quadrupole_coupling_size_MHz": 20.6, "highest_NQR_line_MHz": 10.4}, "Cl3": {"Vzz_1e21_V_per_m2": -7.93, "asymmetry": 0.7, "Vzz_axis": "at 89° to its shortest bond (to Ta)", "isotope": "35Cl", "quadrupole_coupling_size_MHz": 15.7, "highest_NQR_line_MHz": 8.44}}}, "ground_state": {"method": "r²SCAN+rVV10", "program": "dft", "energy_above_hull_meV_per_atom": 0, "magnetic_order": "ferromagnetic", "kind_of_order_is_decided_in_this_method": false}, "notes_on_the_results": {"notes": ["By Löwdin's projections, Cl1's p orbital along the axis of Vzz holds 1.86 electrons, and the two across it 1.71 each on average; Cl2's p orbital along the axis of Vzz holds 1.72 electrons, and the two across it 1.89 each on average; Cl3's p orbital along the axis of Vzz holds 1.85 electrons, and the two across it 1.71 each on average. These counts move charge from anions to cations, so they compare only between sites with like neighbours, and to about 0.03 electron. In our tests an imbalance of under 0.2 electron followed the gradient poorly.", "At Cs, Ba and Ta, a coarser mesh of k-points may change the gradient by up to a quarter, or by 0.04 × 10²¹ V/m² where it is small.", "The remaining notes are on the crystal's structure and ground state.", "The magnetic order is undecided, since the lowest states are too close to rank with confidence.", "The ground state's Fermi level lies about 0.3 eV above a gap of about 0.9 eV, with 2 electrons between them for every 52 atoms, and about 0.3 eV below a gap of about 1.0 eV, with 2 holes between them for every 52 atoms."]}, "run_times": {"this_property": ["r²SCAN+rVV10 single point with electric field gradients, 2 runs (52 atoms, spin-polarised): 2.1 min (48 k-points) and 2.4 min (108 k-points) on 16 vCPUs (AMD EPYC).", "r²SCAN+rVV10 single point (52 atoms, 75 k-points, spin-polarised): 3.2 min on 16 vCPUs (AMD EPYC).", "Together these used 2.1 vCPU-hours."]}}